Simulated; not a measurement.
{"formula": "FeIn2SnO6", "space_group": "P1", "property": "orbital make-up of the electronic states", "method": {"name": "r²SCAN+U (U = 2.5 eV on Fe), with Löwdin's projections of the states", "program": "our DFT code", "known_error": "In our tests on eleven compounds of Cr to Ni, VASP's U, which acts on other orbitals than our DFT code's, gave the d states 1 to 9 points more of the valence edge, in one made the lowest empty state another band's, and moved the d states' centre up by up to 0.4 eV and the anion's p down by up to 0.6 in the five where those were compared, while another choice of orbitals often changes a share by 10 to 60% of itself."}, "notes": ["Our DFT code projects the states on free atoms' orbitals, made orthogonal by Löwdin's method, and our own script averages over energy, so counts and shares are approximate.", "A shell's centre is the mean energy of the middle 80% of its filled states, over all its element's atoms, and its marks are the means around their 10% and 90% points. Its count includes its share of the bonds, so a formally empty shell has one too.", "What a shell has below the lowest energy that is counted, as in the 2s bands of N, O and F, is left out, so its count can be short.", "Energies are from the valence-band top, and states are counted down to −12 eV, or −17 for In 5s and Sn 5s. A shell may have gaps between its marks, so its centre is a mean and needn't be a level. Weight in a distant band can pull a mark far out, and the centre too.", "The U lowers the filled states of the shell that it acts on and raises the empty ones, so these figures depend on its size.", "The shares of the highest filled and the lowest empty state are means over any states that are degenerate with them. Those within 0.3 eV can differ, since a flatter band nearby can outweigh that state.", "The rest of the states lies in shells that aren't named, such as most elements' outer s, or in no orbital, as between the atoms. At the lowest empty state it is so large that the named shells are a poor description. Most metals' empty p shells aren't projected on, so their neighbours' counts and shares take in part of that weight.", "These states are calculated without spin–orbit coupling, which would split In 5p and Sn 5p.", "The remaining notes are on the crystal's structure and ground state.", "In our tests on oxides, the gap in r²SCAN with a U missed measured ones by 0.5 eV on average, and was about as often too wide as too narrow.", "r²SCAN+U can choose the wrong magnetic order, or give one to a crystal that really has none."], "caution": "The crystal's structure or ground state is in some doubt; see the notes after the results.", "values": {"filled_shells": {"Fe 3d": {"electrons_per_atom": 6.2, "centre_eV": -3.31, "lower_mark_eV": -5.9, "upper_mark_eV": -0.3}, "In 5s": {"electrons_per_atom": 0.6, "centre_eV": -6.45, "lower_mark_eV": -7.6, "upper_mark_eV": -4.3}, "In 5p": {"electrons_per_atom": 0.7, "centre_eV": -4.77, "lower_mark_eV": -6.4, "upper_mark_eV": -3.1}, "Sn 5s": {"electrons_per_atom": 0.7, "centre_eV": -7.89, "lower_mark_eV": -8.2, "upper_mark_eV": -5.5}, "Sn 5p": {"electrons_per_atom": 0.9, "centre_eV": -5.32, "lower_mark_eV": -6.6, "upper_mark_eV": -3.4}, "O 2p": {"electrons_per_atom": 5.0, "centre_eV": -3.91, "lower_mark_eV": -6.6, "upper_mark_eV": -2.2}}, "shares_within_0.3_eV_of_the_valence_band_top_percent": {"Fe 3d": 89, "O 2p": 8, "the rest": 1}, "shares_within_0.3_eV_of_the_conduction_band_bottom_percent": {"In 5s": 33, "Sn 5s": 13, "O 2p": 10, "In 5p": 3, "Fe 3d": 1, "Sn 5p": 1, "the rest": 39}, "shares_of_the_highest_filled_state_percent": {"Fe 3d": 89, "O 2p": 9, "the rest": 1}, "shares_of_the_lowest_empty_state_percent": {"In 5s": 35, "Sn 5s": 14, "O 2p": 5, "Fe 3d": 2, "Sn 5p": 1, "the rest": 42}}, "structure": {"cell": {"a": 5.393, "b": 5.43, "c": 5.7, "alpha": 91.18, "beta": 117.46, "gamma": 119.51}, "sites": [["Fe", "1a", 0, 0, 0], ["In", "1a", 0.4266, 0.2122, 0.6457], ["In", "1a", 0.4328, 0.714, 0.1537], ["Sn", "1a", 0.0103, 0.5049, 0.5211], ["O", "1a", 0.1948, 0.7901, 0.3282], ["O", "1a", 0.1985, 0.8964, 0.819], ["O", "1a", 0.4985, 0.6102, 0.8137], ["O", "1a", 0.5308, 0.4052, 0.3261], ["O", "1a", 0.9176, 0.1231, 0.3179], ["O", "1a", 0.918, 0.311, 0.8142]], "relaxed_in": "r²SCAN+U (U = 2.5 eV on Fe)", "starting_structure": "a calculated one from the Alexandria database"}, "ground_state": {"method": "r²SCAN+U", "program": "our DFT code", "energy_above_hull_meV_per_atom": 27, "magnetic_order": "antiferromagnetic"}, "notes_on_the_results": {"notes": ["The remaining notes are on the crystal's structure and ground state.", "The lowest calculated mixture of competing phases rests on the fitted energy of Fe, with which that metal's compounds are usually off by 0.1 eV for each of its atoms, and seldom by over 0.3. Alloys and other metal-rich compounds of Fe are left out in r²SCAN+U, and one of them might lower the mixture.", "The electrons with a U may settle in several states, and this is the lowest that a search found in this cell."]}, "run_times": {"this_property": ["Our DFT code, r²SCAN+U single point with density of states (20 atoms, 120 k-points, 770-point k-mesh for the density of states, spin-polarised): 5.4 min on 16 vCPUs (AMD EPYC)."]}}